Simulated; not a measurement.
{"formula": "C12H10N2O7S2Zn2", "space_group": "P-1", "property": "refractive index and optical absorption", "method": {"name": "r²SCAN+rVV10 by independent particles, moved to HSE06's gap, without excitons, local fields, phonons or spin–orbit coupling", "program": "dft", "known_error": "In our tests on 54 crystals with direct gaps over 1.2 eV, it missed the refractive index measured below the gap by 3% on average, while Abbe numbers were about a quarter too high, and absorption near the edge was often only half the measured."}, "notes": ["Local fields would lower the index and the absorption most for light polarised perpendicular to its chains.", "The onsets share the error of HSE06's gap. In our tests on 150 semiconductors to which it gave 1 to 4 eV, HSE06 missed the measured gap by 0.3 eV on average, and was up to about 1 eV too narrow in ionic ones.", "Coordinates of k are in the reciprocal axes of the conventional cell.", "The remaining notes are on the crystal's structure and ground state.", "The gap in r²SCAN+rVV10 is typically 20 to 30% too narrow, by our tests."], "values": {"refractive_index_at_long_wavelengths": 1.86, "electronic_permittivity": 3.45, "refractive_index_at_589_nm": 1.92, "refractive_index_at_589_nm_by_polarisation": {"at 34° from a": 1.63, "at 30° from c": 1.96, "at 44° from b": 2.14}, "birefringence_at_long_wavelengths": 0.439, "birefringence_at_589_nm": 0.518, "abbe_number": 17, "onset_of_direct_absorption_at_1_per_μm_eV": 3.43, "onset_above_band_gap_eV": 0.1, "onset_of_direct_absorption_at_10_per_μm_eV": 4.15, "direct_absorption_at_589_nm_per_μm": 0, "efficiency_of_an_ideal_solar_cell_0.5_μm_thick_by_direct_absorption_percent": 1.3}, "structure": {"cell": {"a": 7.886, "b": 9.309, "c": 10.026, "alpha": 82.46, "beta": 82.1, "gamma": 76.29}, "sites": [["N", "2i", 0.1019, 0.0159, 0.2019], ["N", "2i", 0.3464, 0.7691, 0.1546], ["H", "2i", 0.0073, 0.348, 0.9266], ["H", "2i", 0.086, 0.8597, 0.67], ["H", "2i", 0.105, 0.2203, 0.4996], ["H", "2i", 0.157, 0.6447, 0.8389], ["H", "2i", 0.1593, 0.0465, 0.5364], ["H", "2i", 0.2397, 0.2068, 0.766], ["H", "2i", 0.3149, 0.4675, 0.995], ["H", "2i", 0.3611, 0.2695, 0.1883], ["H", "2i", 0.4731, 0.9836, 0.7251], ["H", "2i", 0.4893, 0.564, 0.2221], ["Zn", "2i", 0.1746, 0.8233, 0.3321], ["Zn", "2i", 0.2622, 0.4959, 0.5548], ["C", "2i", 0.0184, 0.8625, 0.7715], ["C", "2i", 0.0318, 0.2548, 0.0038], ["C", "2i", 0.0578, 0.7404, 0.8686], ["C", "2i", 0.1608, 0.1271, 0.9726], ["C", "2i", 0.1908, 0.0097, 0.0766], ["C", "2i", 0.2641, 0.1149, 0.8443], ["C", "2i", 0.3231, 0.8786, 0.0521], ["C", "2i", 0.3922, 0.9914, 0.8218], ["C", "2i", 0.4177, 0.368, 0.9852], ["C", "2i", 0.4247, 0.8701, 0.9248], ["C", "2i", 0.4428, 0.2589, 0.0921], ["C", "2i", 0.4733, 0.649, 0.1369], ["O", "2i", 0.0785, 0.1375, 0.5641], ["O", "2i", 0.0816, 0.4496, 0.6969], ["O", "2i", 0.165, 0.3508, 0.375], ["O", "2i", 0.1747, 0.6037, 0.3865], ["O", "2i", 0.2953, 0.8755, 0.4724], ["O", "2i", 0.3525, 0.6474, 0.6294], ["O", "2i", 0.4497, 0.3188, 0.5748], ["S", "2i", 0.1179, 0.4987, 0.2945], ["S", "2i", 0.4428, 0.763, 0.5435]], "relaxed_in": "r²SCAN+rVV10", "starting_structure": "a measured one from the Crystallography Open Database"}, "ground_state": {"method": "r²SCAN+rVV10", "program": "dft", "energy_above_hull_meV_per_atom": 222, "magnetic_order": "none"}, "notes_on_the_results": {"notes": ["Every transition is moved up by 0.96 eV, which makes the least direct gap 3.34 eV, as in HSE06. That is also its band gap, to within 0.02 eV.", "The transition across r²SCAN+rVV10's least direct gap, at the zone-boundary point k = (0, 0.5, 0.5), is forbidden or nearly so: its Kane energy 2|p|²/m is under 0.01 eV. The first transition at that point whose mean Kane energy is 1 eV or more lies 1.33 eV higher.", "Some polarisation reaches 1 per μm at 3.37 eV, and at 4.10 eV all of them do, a spread of 0.73 eV. The first polarisation lies at 20° from c and the last at 35° from a, 75° apart. In between, the strongest absorption falls back to 0.71 per μm, at 3.61 eV.", "Up to 10 eV, the mean ε₂, smoothed by 0.1 eV, has peaks of 4.9 at 4.6 eV, 2.0 at 5.7 eV and 2.2 at 8.2 eV.", "The remaining notes are on the crystal's structure and ground state.", "Its volume ends 5% smaller than in the measured structure from which it began. The calculation leaves out thermal and zero-point expansion."]}, "run_times": {"this_property": ["HSE06 single point with band energies (70 atoms, 18 k-points, bands at 8 k-points): 53 s on 32 vCPUs (AMD EPYC).", "r²SCAN+rVV10 single point with independent-particle optics (70 atoms, 30 k-points, 316 bands, k·p interpolation between the k-points): 65 s on 16 vCPUs (AMD EPYC).", "r²SCAN+rVV10 single point with independent-particle optics (70 atoms, 30 k-points, 1 k-point for the optics, 91 empty bands): 48 s on 16 vCPUs (AMD EPYC).", "Together these used 58 vCPU-minutes."]}}